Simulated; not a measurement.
{"formula": "CrFeRuGa", "space_group": "Imm2", "property": "electric field gradients and quadrupole couplings", "method": {"name": "r²SCAN", "program": "dft", "known_error": "In our tests on 74 crystals, none a known magnet or with a U, 83 quadrupole couplings lay typically 10% from the measured ones, but small ones can be far off, and in four salts with nearly degenerate d orbitals Fe's Mössbauer splittings were mostly 1.6 to 3 times too large."}, "notes": ["The gradients are for atoms at rest. Vzz is the tensor's principal value of largest size. A coupling is the size of eQVzz/h, for the isotope's tabulated quadrupole moment Q (Stone, IAEA, INDC(NDS)-0833, 2021).", "The gradients are those of the magnetic state, whose order, uneven filling of the orbitals or slight distortion can give a site a gradient or an asymmetry that the structure's symmetry forbids. Where it makes a site's atoms differ, the largest is given. An NQR line leaves out the hyperfine field of that order, which would split it.", "The remaining notes are on the crystal's structure and ground state.", "r²SCAN puts the magnetic metals Cr, Fe and Co too low in energy beside many of their compounds, so one that has been made can seem unstable, most of all where that element is among its competing phases.", "r²SCAN can give a metal moments that are too large, or that the real one lacks, and can choose the wrong order."], "caution": "Some of these results are doubtful; see the notes after them.", "values": {"sites": {"Cr": {"Vzz_1e21_V_per_m2": -2.72, "asymmetry": 0.09, "isotope": "53Cr", "quadrupole_coupling_size_MHz": 9.85, "highest_NQR_line_MHz": 4.93}, "Fe": {"Vzz_1e21_V_per_m2": 3.97, "asymmetry": 0.05}, "Ru": {"Vzz_1e21_V_per_m2": 3.55, "asymmetry": 0.32, "isotope": "101Ru", "quadrupole_coupling_size_MHz": 39.5, "highest_NQR_line_MHz": 11.6}, "Ga": {"Vzz_1e21_V_per_m2": -2.11, "asymmetry": 0.73, "Vzz_axis": "along c", "isotope": "69Ga", "quadrupole_coupling_size_MHz": 8.71, "highest_NQR_line_MHz": 4.73}}}, "structure": {"cell": {"a": 3.518, "b": 3.888, "c": 7.796}, "sites": [["Cr", "2a", 0, 0, 0], ["Fe", "2b", 0, 0.5, 0.2568], ["Ru", "2b", 0, 0.5, 0.7544], ["Ga", "2a", 0, 0, 0.5078]], "relaxed_in": "r²SCAN", "starting_structure": "a calculated one from the Open Quantum Materials Database"}, "ground_state": {"method": "r²SCAN", "program": "dft", "energy_above_hull_meV_per_atom": 112, "magnetic_order": "ferrimagnetic"}, "notes_on_the_results": {"notes": ["By Löwdin's projections, Ga's p orbital along the axis of Vzz holds 0.96 electrons, and the two across it 0.87 each on average. These counts move charge from anions to cations, so they compare only between sites with like neighbours, and to about 0.03 electron. In our tests an imbalance of under 0.2 electron followed the gradient poorly.", "At Cr, Fe and Ru, a coarser mesh of k-points may change the gradient by up to a quarter, or by 0.04 × 10²¹ V/m² where it is small.", "The remaining notes are on the crystal's structure and ground state.", "The crystal's relaxation began in space group F-43m with 4 atoms in the primitive cell, and didn't keep that symmetry.", "The ground state leaves out spin–orbit coupling, which is strong on Ru, and can change or remove the moments, and with them the order and any gap."]}, "run_times": {"this_property": ["r²SCAN single point with electric field gradients (4 atoms, 20,000 k-points, spin-polarised): 7.8 min on 16 vCPUs (Intel Xeon).", "r²SCAN single point with electric field gradients (4 atoms, 8,192 k-points, spin-polarised): 6.3 min on 4 vCPUs (Intel Xeon).", "r²SCAN single point (4 atoms, 2,000 k-points, spin-polarised): 2.1 min on 4 vCPUs (Intel Xeon).", "Together these used 2.6 vCPU-hours."]}}